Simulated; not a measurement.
{"formula": "TiRh6Zn5", "space_group": "Cmmm", "property": "Bader charges", "method": {"name": "r²SCAN, with Bader's analysis of the density", "program": "our DFT code", "known_error": "In our tests on over 100 crystals, our DFT code's and VASP's mean charges of an element differed by 0.01 e in the median, and by about 0.3 e at most, in perchlorates, where our DFT code's match a calculation with all the electrons."}, "notes": ["Sites are numbered by element in the order of the structure's list, and are given only where an element's atoms differ by 0.05 e or more.", "A Bader charge is not an oxidation state: in a salt it's usually smaller, and in an alloy it also counts how the atoms share the space.", "Our own script averages the atoms' charges, and gives any maximum of the density on a bond between two like atoms of a non-metal or metalloid to those atoms.", "Electrons between the atoms, as in an electride, count as an atom's unless the density has a maximum there."], "values": {"mean_charges_e": {"Ti": 1.57, "Rh": -0.61, "Zn": 0.42}, "charges_of_unlike_sites_e": {"Rh1": -0.67, "Rh2": -0.59}, "mean_basin_volumes_Å3": {"Ti": 8.7, "Rh": 16.6, "Zn": 10.6}}, "structure": {"cell": {"a": 4.242, "b": 12.676, "c": 6.004}, "sites": [["Ti", "2a", 0, 0, 0], ["Rh", "4l", 0, 0.5, 0.2501], ["Rh", "8n", 0, 0.1662, 0.2497], ["Zn", "2d", 0, 0, 0.5], ["Zn", "4i", 0, 0.333, 0], ["Zn", "4j", 0, 0.3336, 0.5]], "relaxed_in": "r²SCAN", "starting_structure": "a calculated one from the Alexandria database"}, "ground_state": {"method": "r²SCAN", "program": "our DFT code", "energy_above_hull_meV_per_atom": 0, "magnetic_order": "none"}, "run_times": {"this_property": ["Our DFT code, r²SCAN single point with Bader charges (12 atoms, 540 k-points): 60 s on 4 vCPUs (AMD EPYC)."]}}